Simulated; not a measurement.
{"formula": "Fe5(PO4)2(P2O7)2", "space_group": "P2_1", "property": "orbital make-up of the electronic states", "method": {"name": "r²SCAN+U (U = 2.5 eV on Fe), with Löwdin's projections of the states", "program": "our DFT code", "known_error": "In our tests on eleven compounds of Cr to Ni, VASP's U, which acts on other orbitals than our DFT code's, gave the d states 1 to 9 points more of the valence edge, in one made the lowest empty state another band's, and moved the d states' centre up by up to 0.4 eV and the anion's p down by up to 0.6 in the five where those were compared, while another choice of orbitals often changes a share by 10 to 60% of itself."}, "notes": ["Our DFT code projects the states on free atoms' orbitals, made orthogonal by Löwdin's method, and our own script averages over energy, so counts and shares are approximate.", "A shell's centre is the mean energy of the middle 80% of its filled states, over all its element's atoms, and its marks are the means around their 10% and 90% points. Its count includes its share of the bonds, so a formally empty shell has one too.", "What a shell has below the lowest energy that is counted, as in the 2s bands of N, O and F, is left out, so its count can be short.", "Energies are from the valence-band top, and states are counted down to −12 eV. A shell may have gaps between its marks, so its centre is a mean and needn't be a level. Weight in a distant band can pull a mark far out, and the centre too.", "The U lowers the filled states of the shell that it acts on and raises the empty ones, so these figures depend on its size.", "The shares of the highest filled and the lowest empty state are means over any states that are degenerate with them. Those within 0.3 eV can differ, since a flatter band nearby can outweigh that state.", "The rest of the states lies in shells that aren't named, such as most elements' outer s, or in no orbital, as between the atoms. Most metals' empty p shells aren't projected on, so their neighbours' counts and shares take in part of that weight.", "The remaining notes are on the crystal's structure and ground state.", "In our tests on oxides, the gap in r²SCAN with a U missed measured ones by 0.5 eV on average, and was about as often too wide as too narrow.", "r²SCAN+U can choose the wrong magnetic order, or give one to a crystal that really has none.", "With a U, an order of the d orbitals can distort a crystal far more than it really does."], "caution": "The crystal's structure or ground state is in some doubt; see the notes after the results.", "values": {"filled_shells": {"Fe 3d": {"electrons_per_atom": 5.7, "centre_eV": -6.72, "lower_mark_eV": -9.4, "upper_mark_eV": -2.3}, "P 3p": {"electrons_per_atom": 1.1, "centre_eV": -7.13, "lower_mark_eV": -10.0, "upper_mark_eV": -4.0}, "O 2p": {"electrons_per_atom": 5.1, "centre_eV": -4.86, "lower_mark_eV": -8.8, "upper_mark_eV": -2.4}}, "shares_within_0.3_eV_of_the_valence_band_top_percent": {"Fe 3d": 92, "O 2p": 6, "the rest": 2}, "shares_within_0.3_eV_of_the_conduction_band_bottom_percent": {"Fe 3d": 89, "O 2p": 8, "P 3p": 1, "the rest": 1}, "shares_of_the_highest_filled_state_percent": {"Fe 3d": 92, "O 2p": 6, "the rest": 1}, "shares_of_the_lowest_empty_state_percent": {"Fe 3d": 89, "O 2p": 9, "P 3p": 1, "the rest": 2}, "other_spins_edge_below_the_valence_band_top_eV": 1.14, "other_spins_edge_above_the_conduction_band_bottom_eV": 0.26, "top_and_bottom_have_opposite_spins": false}, "structure": {"cell": {"a": 10.44, "b": 6.799, "c": 12.436, "beta": 105.37}, "sites": [["Fe", "2a", 0.0451, 0, 0.1406], ["Fe", "2a", 0.0507, 0.7037, 0.3327], ["Fe", "2a", 0.2598, 0.7128, 0.002], ["Fe", "2a", 0.4488, 0.7215, 0.6708], ["Fe", "2a", 0.4499, 0.4364, 0.8593], ["P", "2a", 0.0254, 0.4617, 0.0847], ["P", "2a", 0.1486, 0.9003, 0.5817], ["P", "2a", 0.1686, 0.5924, 0.7406], ["P", "2a", 0.3285, 0.8434, 0.2582], ["P", "2a", 0.3507, 0.5329, 0.4178], ["P", "2a", 0.4687, 0.9688, 0.9088], ["O", "2a", 0.0194, 0.632, 0.1619], ["O", "2a", 0.0673, 0.4352, 0.7557], ["O", "2a", 0.0779, 0.2747, 0.1484], ["O", "2a", 0.0917, 0.0739, 0.6302], ["O", "2a", 0.094, 0.7077, 0.6317], ["O", "2a", 0.0937, 0.8824, 0.4572], ["O", "2a", 0.1083, 0.5135, 0.9998], ["O", "2a", 0.1106, 0.9251, 0.0058], ["O", "2a", 0.1904, 0.7301, 0.8394], ["O", "2a", 0.1925, 0.9214, 0.2662], ["O", "2a", 0.199, 0.5289, 0.379], ["O", "2a", 0.2953, 0.5102, 0.7221], ["O", "2a", 0.2988, 0.8971, 0.6198], ["O", "2a", 0.3065, 0.6968, 0.164], ["O", "2a", 0.3879, 0.9193, 0.9956], ["O", "2a", 0.3911, 0.5023, 0.0058], ["O", "2a", 0.3945, 0.7376, 0.3717], ["O", "2a", 0.4057, 0.5476, 0.542], ["O", "2a", 0.4113, 0.369, 0.3655], ["O", "2a", 0.4167, 0.1503, 0.843], ["O", "2a", 0.4241, 0.0046, 0.2466], ["O", "2a", 0.4725, 0.7896, 0.8352]], "relaxed_in": "r²SCAN+U (U = 2.5 eV on Fe)", "starting_structure": "a calculated one from the Materials Project"}, "ground_state": {"method": "r²SCAN+U", "program": "our DFT code", "energy_above_hull_meV_per_atom": 19, "magnetic_order": "ferrimagnetic"}, "notes_on_the_results": {"notes": ["The remaining notes are on the crystal's structure and ground state.", "The crystal's relaxation began in space group P2_1/c with 66 atoms in the primitive cell, and didn't keep that symmetry.", "The electrons with a U may settle in several states, and this is the lowest that a search found in this cell."]}, "run_times": {"this_property": ["Our DFT code, r²SCAN+U single point with density of states (66 atoms, 45 k-points, 240-point k-mesh for the density of states, spin-polarised): 43 min on 16 vCPUs (Intel Xeon)."]}}